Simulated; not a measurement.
{"formula": "Y2MnGaC", "space_group": "P4/mmm", "property": "altermagnetism and spin splitting", "method": {"name": "r²SCAN", "program": "dft", "known_error": "Its classing of a given order agreed with a second analysis for all 137 antiferromagnets in our tests, so it is as sure as the calculated order and structure."}, "notes": ["In the calculated order, spins are opposed in all of the Mn–Mn pairs at 3.95 Å and in none at 4.93 Å. The real crystal's pattern can be another.", "The remaining notes are on the crystal's structure and ground state.", "r²SCAN can give a metal moments that are too large, or that the real one lacks, and can choose the wrong order."], "values": {"is_altermagnet": false, "largest_spin_moment_within_a_sphere_μB": 3.06}, "structure": {"cell": {"a": 4.925, "c": 3.946}, "sites": [["Y", "2e", 0, 0.5, 0.5], ["Mn", "1a", 0, 0, 0], ["Ga", "1c", 0.5, 0.5, 0], ["C", "1b", 0, 0, 0.5]], "relaxed_in": "r²SCAN", "starting_structure": "a calculated one from the Alexandria database"}, "ground_state": {"method": "r²SCAN", "program": "dft", "energy_above_hull_meV_per_atom": 0, "magnetic_order": "antiferromagnetic"}, "notes_on_the_results": {"notes": ["It isn't an altermagnet, since a translation takes one spin's atoms to the other's, which makes the two spins' bands the same at every k-point. None of the orders that were searched is one."]}}